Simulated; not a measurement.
{"formula": "Ca2SiF8", "space_group": "C2/m", "property": "Bader charges", "method": {"name": "r²SCAN, with Bader's analysis of the density", "program": "our DFT code", "known_error": "In our tests on over 100 crystals, our DFT code's and VASP's mean charges of an element differed by 0.01 e in the median, and by about 0.3 e at most, in perchlorates, where our DFT code's match a calculation with all the electrons."}, "notes": ["A Bader charge is not an oxidation state: in a salt it's usually smaller, and in an alloy it also counts how the atoms share the space.", "Our own script averages the atoms' charges, and gives any maximum of the density on a bond between two like atoms of a non-metal or metalloid to those atoms.", "The remaining notes are on the crystal's structure and ground state.", "The gap of a halide in r²SCAN is typically 25 to 35% too narrow, by our tests."], "values": {"mean_charges_e": {"Ca": 1.71, "Si": 3.42, "F": -0.86}, "mean_basin_volumes_Å3": {"Ca": 11.4, "Si": 2.3, "F": 13.7}}, "structure": {"cell": {"a": 9.183, "b": 7.021, "c": 4.434, "beta": 109.47}, "sites": [["Ca", "4i", 0.3373, 0, 0.6474], ["Si", "2a", 0, 0, 0], ["F", "4i", 0.1127, 0, 0.7777], ["F", "4i", 0.4059, 0, 0.1948], ["F", "8j", 0.1168, 0.1705, 0.2411]], "relaxed_in": "r²SCAN", "starting_structure": "a calculated one from the Alexandria database"}, "ground_state": {"method": "r²SCAN", "program": "our DFT code", "energy_above_hull_meV_per_atom": 16, "magnetic_order": "none"}, "run_times": {"this_property": ["Our DFT code, r²SCAN single point with Bader charges (11 atoms, 288 k-points): 13 s on 4 vCPUs (AMD EPYC)."]}}